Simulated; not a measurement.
{"formula": "Pd5Sn2", "space_group": "Ibam", "property": "electric field gradients and quadrupole couplings", "method": {"name": "r²SCAN", "program": "our DFT code", "known_error": "In our tests on 74 crystals, 83 quadrupole couplings of various elements lay typically 10% from the measured ones, and within 25% four times in five, though small ones can be far off."}, "notes": ["The gradients are for atoms at rest. Vzz is the tensor's principal value of largest size. A coupling is the size of eQVzz/h, for the isotope's tabulated quadrupole moment Q (Stone, IAEA, INDC(NDS)-0833, 2021). A site's number counts its element's sites in the structure's order.", "Spin–orbit coupling is left out, which can move the gradients at and beside Sn. In our tests it moved some heavy elements' by next to nothing, and Bi's in Bi₂Se₃ by over half."], "caution": "Some of these results are doubtful; see the notes after them.", "structure": {"cell": {"a": 6.546, "b": 12.609, "c": 5.69}, "sites": [["Pd", "4a", 0, 0, 0.25], ["Pd", "8g", 0, 0.2303, 0.25], ["Pd", "8j", 0.1852, 0.4007, 0], ["Sn", "8j", 0.2215, 0.6191, 0]], "relaxed_in": "r²SCAN", "starting_structure": "a calculated one from the Alexandria database"}, "values": {"sites": {"Pd1": {"Vzz_1e21_V_per_m2": -1.51, "asymmetry": 0.68, "Vzz_axis": "along c (towards a neighbouring Pd)", "isotope": "105Pd", "quadrupole_coupling_size_MHz": 24.1, "highest_NQR_line_MHz": 6.73}, "Pd2": {"Vzz_1e21_V_per_m2": 4.61, "asymmetry": 0.14, "Vzz_axis": "along a", "isotope": "105Pd", "quadrupole_coupling_size_MHz": 73.6, "highest_NQR_line_MHz": 22.0}, "Pd3": {"Vzz_1e21_V_per_m2": -6.69, "asymmetry": 0.02, "Vzz_axis": "at 40° to its shortest bond (to Sn)", "isotope": "105Pd", "quadrupole_coupling_size_MHz": 107, "highest_NQR_line_MHz": 32.0}, "Sn": {"Vzz_1e21_V_per_m2": -6.96, "asymmetry": 0.27}}}, "ground_state": {"method": "r²SCAN", "program": "our DFT code", "energy_above_hull_meV_per_atom": 16, "magnetic_order": "none"}, "notes_on_the_results": {"notes": ["At Pd1, a coarser mesh of k-points changes the gradient by 5%.", "By Löwdin's projections, Pd1's d orbitals hold 9.38 electrons, and dxy + dx²−y² − (dxz + dyz)/2 − dz² is −0.01, with z along the axis of Vzz; Pd2's d orbitals hold 9.38 electrons, and dxy + dx²−y² − (dxz + dyz)/2 − dz² is −0.01, with z along the axis of Vzz; Pd3's d orbitals hold 9.41 electrons, and dxy + dx²−y² − (dxz + dyz)/2 − dz² is +0.01, with z along the axis of Vzz. These counts move charge from anions to cations, so they compare only between sites with like neighbours, and to about 0.03 electron. A positive imbalance makes Vzz more positive, but uneven p orbitals, which aren't counted, often outweigh it.", "The gradient at Pd1, Pd2 and Pd3 is what is left of large parts that cancel. In our repeats of gradients over 0.3 × 10²¹ V/m² that passed our other checks, our DFT code's and VASP's sizes differed by over a quarter at 3 of 36 sites of Pd and 12 of 55 of Pt.", "At Sn, a coarser mesh of k-points may change the gradient by up to a quarter, or by 0.04 × 10²¹ V/m² where it is small."]}, "run_times": {"this_property": ["Our DFT code, r²SCAN single point with electric field gradients, 2 runs (14 atoms): 18 s (432 k-points) and 25 s (864 k-points) on 16 vCPUs (AMD EPYC).", "Our DFT code, r²SCAN single point (14 atoms, 432 k-points): 21 s on 16 vCPUs (AMD EPYC).", "Together these used 17 vCPU-minutes."]}}